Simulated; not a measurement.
{"series": "Exchange of hydroxide, oxide or water for H₄SiO₄, to give Sn(IV) with 1 × silicate, at a net charge of q", "what_changes": "the net charge q, by protons", "about": "These values are gathered from the members' own records, and the series may have further members that aren't given here. A pair of members is compared in the methods that have both. The methods disagree on it if two put it in opposite orders, each by more than any stated margin, and it's otherwise too close to tell if one is within that margin. Signs are counted likewise. A percentage is null where the mean size is within the margin. Agreement between methods doesn't show that they're right.", "quantities": [{"quantity": "log₁₀ K of exchange, with 12 outer waters", "methods_and_checks": ["Single points in def2-TZVPD and SMD water, with any CCSD(T) in a local approximation (DLPNO) and near its basis limit, on B3LYP-D4's structures and vibrations of the lowest forms that a learned potential proposed, at 25 °C. Any CCSD(T) has ωB97M-V's outer waters. All methods share their arrangements, which scatter by about 6 kJ/mol a solute, so small differences between members may be chance. We found too few measured constants of this sort to check it. As a rough guide, this is the check of our binding constants. Against 553 binding constants that were measured, or follow from measured constants, ωB97M-V's values with 12 outer waters were 2.5 powers of ten off on average (50% of their mean size), with a mean error of +1.8."], "members": [{"member": "q = 0", "note": "[Sn(OH)₄(H₂O)₂] + H₄SiO₄ ⇌ [Sn(H₃SiO₄)(OH)₃(H₂O)₂] + H₂O.", "ωB97M-V": 0.7, "PBE0-D3(BJ)": -0.1, "r²SCAN-D4": -1.2, "CCSD(T)": 0.8}, {"member": "q = −2", "note": "[Sn(OH)₆]²⁻ + H₄SiO₄ ⇌ [Sn(H₃SiO₄)(OH)₅]²⁻ + H₂O.", "ωB97M-V": 4.7, "PBE0-D3(BJ)": 4.9, "r²SCAN-D4": 3.6, "CCSD(T)": 4.5}], "agreement": {"margin": 0.5, "all methods": {"on_each_member's_sign": {"agree": 1, "disagree": 1}, "on_each_pair's_order": {"agree": 1, "disagree": 0}}, "PBE0-D3(BJ) against ωB97M-V": {"on_each_member's_sign": {"agree": 1, "disagree": 0, "too_close_to_tell": 1}, "on_each_pair's_order": {"agree": 1, "disagree": 0}, "mean_difference": -0.3, "mean_absolute_difference_as_percent_of_the_mean_size": 18.5, "mean_absolute_difference_in_changes_between_members_as_percent_of_their_mean_size": 25.0}, "r²SCAN-D4 against ωB97M-V": {"on_each_member's_sign": {"agree": 1, "disagree": 1}, "on_each_pair's_order": {"agree": 1, "disagree": 0}, "mean_difference": -1.5, "mean_absolute_difference_as_percent_of_the_mean_size": 55.6, "mean_absolute_difference_in_changes_between_members_as_percent_of_their_mean_size": 20.0}, "CCSD(T) against ωB97M-V": {"on_each_member's_sign": {"agree": 2, "disagree": 0}, "on_each_pair's_order": {"agree": 1, "disagree": 0}, "mean_difference": -0.05, "mean_absolute_difference_as_percent_of_the_mean_size": 5.6, "mean_absolute_difference_in_changes_between_members_as_percent_of_their_mean_size": 7.5}}}, {"quantity": "log₁₀ K of exchange, with no outer waters", "methods_and_checks": ["Single points in def2-TZVPD and SMD water, with any CCSD(T) in a local approximation (DLPNO) and near its basis limit, on B3LYP-D4's structures and vibrations of the lowest forms that a learned potential proposed, at 25 °C. Each species' form was chosen by ωB97M-V, allowing for outer waters, and so needn't be its lowest without them, or in another method. We found too few measured constants of this sort to check it. As a rough guide, this is the check of our binding constants. Against 553 binding constants that were measured, or follow from measured constants, ωB97M-V's values with no outer waters were 9.3 powers of ten off on average (185% of their mean size), with a mean error of +9.3."], "members": [{"member": "q = 0", "note": "[Sn(OH)₄(H₂O)₂] + H₄SiO₄ ⇌ [Sn(H₃SiO₄)(OH)₃(H₂O)₂] + H₂O.", "ωB97M-V": 1.7, "PBE0-D3(BJ)": 2.1, "r²SCAN-D4": 2.0, "LC-ωPBE-D3(BJ)": 2.1, "CCSD(T)": 1.8}, {"member": "q = −2", "note": "[Sn(OH)₆]²⁻ + H₄SiO₄ ⇌ [Sn(H₃SiO₄)(OH)₅]²⁻ + H₂O.", "ωB97M-V": 6.1, "PBE0-D3(BJ)": 6.5, "r²SCAN-D4": 6.7, "LC-ωPBE-D3(BJ)": 6.3, "CCSD(T)": 5.9}], "agreement": {"margin": 0.5, "all methods": {"on_each_member's_sign": {"agree": 2, "disagree": 0}, "on_each_pair's_order": {"agree": 1, "disagree": 0}}, "PBE0-D3(BJ) against ωB97M-V": {"on_each_member's_sign": {"agree": 2, "disagree": 0}, "on_each_pair's_order": {"agree": 1, "disagree": 0}, "mean_difference": 0.4, "mean_absolute_difference_as_percent_of_the_mean_size": 10.3, "mean_absolute_difference_in_changes_between_members_as_percent_of_their_mean_size": 0.0}, "r²SCAN-D4 against ωB97M-V": {"on_each_member's_sign": {"agree": 2, "disagree": 0}, "on_each_pair's_order": {"agree": 1, "disagree": 0}, "mean_difference": 0.45, "mean_absolute_difference_as_percent_of_the_mean_size": 11.5, "mean_absolute_difference_in_changes_between_members_as_percent_of_their_mean_size": 6.8}, "LC-ωPBE-D3(BJ) against ωB97M-V": {"on_each_member's_sign": {"agree": 2, "disagree": 0}, "on_each_pair's_order": {"agree": 1, "disagree": 0}, "mean_difference": 0.3, "mean_absolute_difference_as_percent_of_the_mean_size": 7.7, "mean_absolute_difference_in_changes_between_members_as_percent_of_their_mean_size": 4.5}, "CCSD(T) against ωB97M-V": {"on_each_member's_sign": {"agree": 2, "disagree": 0}, "on_each_pair's_order": {"agree": 1, "disagree": 0}, "mean_difference": -0.05, "mean_absolute_difference_as_percent_of_the_mean_size": 3.8, "mean_absolute_difference_in_changes_between_members_as_percent_of_their_mean_size": 6.8}}}, {"quantity": "the product's shortest bond from the centre to that ligand, in Å", "methods_and_checks": ["B3LYP-D4 in C-PCM water, with no outer waters. Each species' form was chosen by ωB97M-V, allowing for outer waters, and so needn't be its lowest without them, or in another method."], "members": [{"member": "q = 0", "note": "In [Sn(H₃SiO₄)(OH)₃(H₂O)₂].", "B3LYP-D4": 2.033}, {"member": "q = −2", "note": "In [Sn(H₃SiO₄)(OH)₅]²⁻.", "B3LYP-D4": 2.105}]}]}